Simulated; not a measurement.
{"property": "adsorption energy", "adsorbate": "SiH2", "adsorbate_name": "silylene", "adsorbate_formula": "H2Si", "surface": "bare C54-TiSi₂(001)", "series": ["Adsorption of SiHx on bare C54-TiSi₂(001), changing the number of H", "Adsorption of SiH2 on bare silicides and aluminides, changing the compound"], "definition": "The energy of the slab with one adsorbate, less those of the relaxed clean slab and the free adsorbate, so that a negative one means binding. It has no zero-point, thermal or spin–orbit term.", "method": "Plane-wave PAW DFT, with a dipole correction and Gaussian smearing of 0.2 eV, extrapolated to none. r²SCAN+rVV10 relaxed the slabs at a cutoff of 570 eV with a shifted 2×2 mesh, and their energies are single points with a Γ-centred 3×3 mesh. rev-vdW-DF2, vdW-DF2, optB88-vdW and RPBE each relaxed the lowest structure and its references again, with no search of its own (so a looser form may be lower in it) and with the slab scaled to its own lattice, at 510 eV (570 for vdW-DF2 and optB88-vdW). The free adsorbate is in a box, at Γ with 0.01 eV of smearing. The DFT code's cutoffs are the middle of a smooth edge, and its single points have its search for lower electronic states. The slab's runs have no spin.", "slab": "The slab was cut from the bulk crystal, with 4 atomic layers. The lowest 2 are held at the bulk's places. Its cell has 32 Ti and 64 Si, and one adsorbate on one side, which is 0.64 per nm².", "search": "The learned potential PET-MAD with D3 and another learned potential proposed poses from 208 starts and 24 further moves. DFT took a few steps in 10 trials, and went on to relax 4. The search was for the whole molecule, and didn't look for its reactions, whose products may lie much lower. Starts were put in contact, so a barrier may lie between the gas and a structure here.", "known_errors": "This sort of face wasn't checked against measurements. On others r²SCAN+rVV10 mostly bound small adsorbates too strongly, with mean errors of 23% for atoms, radicals and CO on bare metals, 31% for other molecules there and 41% on bare conducting compounds. Against the RPA on its own structures, on Cu, Ru, Mo and TiN, r²SCAN+rVV10 bound molecules more strongly by 0.42 eV on average (44%, in 38 cases), and atoms and radicals by 0.45 eV (12%, in 17). rev-vdW-DF2 did so by 21% and 13%. In 70 random cases, two searches that were at least as thorough as this one differed by over 0.05 eV in five (by up to 1.2 eV, or about 50%), and in a sixth only one of them found a minimum with the molecule whole. So a lower structure is missed in a few per cent or more. In 25 cases, 1.3 to 2 times the area moved the energy by 0.02 eV on average (1%), and 0.19 at most. On ten metallic faces two more held layers moved CO's and O's energies by 0.06 eV on average (2%), and by 0.13 at most.", "notes": ["This four-layer slab takes a slight (2×1) distortion, which is calculated and not a measured one.", "The energies here count from a higher, metastable form."], "adsorption_energy_eV": {"r²SCAN+rVV10": -3.81, "rev-vdW-DF2": -3.45, "vdW-DF2": null, "optB88-vdW": -3.42, "RPBE": -3.02}, "why_null": {"vdW-DF2": "The slab doesn't keep its form in that functional, where atoms of the clean one moved by up to 1.1 Å."}, "agreement": "The 4 functionals agree on the sign. They span 0.79 eV, or 21% of r²SCAN+rVV10's value.", "in_r²SCAN+rVV10": {"geometry": {"about": "A bond here is a distance within 0.4 Å of the sum of two covalent radii, or 0.3 Å with H.", "binding": "Its Si is bonded to 2 Si and 1 Ti of the surface; 1 of its H is bonded to 1 Ti of the surface.", "bonds_to_the_surface": {"adsorbate Si (which had bonds to 2 H) to surface Ti": {"ang": [2.65], "bond_index_ICOBI": [0.23]}, "adsorbate H (which had bonds to 1 Si) to surface Ti": {"ang": [1.93], "bond_index_ICOBI": [0.27]}, "adsorbate Si (which had bonds to 2 H) to surface Si": {"ang": [2.28, 2.29], "bond_index_ICOBI": [0.9, 0.86]}}, "height_of_its_lowest_Si_over_the_outermost_Si_and_Ti_ang": 1.61, "its_most_changed_bonds_free_and_adsorbed_ang": {"Si–H": [[1.523, 1.646], [1.523, 1.487]]}, "angles_free_and_adsorbed_deg": {"at its bonded Si": [[90.8], [97.4]]}, "largest_move_in_the_slab_but_for_H_ang": {"Si": 0.33}, "shortest_distance_to_its_periodic_images_ang": 10.86}, "parts_of_the_energy_eV": {"straining_the_slab": 0.35, "straining_the_adsorbate": 0.14, "joining_the_two_in_those_shapes": -4.3}, "rVV10's_term_within_the_whole_eV": -0.19, "bader_charges_e": {"warning": "Some basins in these runs were ill defined or lay off the nuclei, so these charges are less sure than usual.", "net_on_the_adsorbate's_atoms": -0.51, "at_its_closest_bonds_before_and_after": {"adsorbate H (which had bonds to 1 Si)": [-0.7, -0.68], "surface Ti": [1.23, 1.29], "adsorbate Si (which had bonds to 2 H)": [1.39, 0.83], "surface Si": [-0.58, -0.34]}}, "dipole_of_the_free_adsorbate_debye": 0.19, "work_function_clean_and_covered_eV": [3.84, 3.89], "d_band_centre_of_the_clean_site_from_the_fermi_level_eV": {"Ti": 0.97}, "vibrations": {"about": "Harmonic and unscaled. The slab is fixed but for atoms bonded to the adsorbate (unless 6.5 or more times as heavy as their partner), so some modes are partly the slab's. The zero-point change is with all of it fixed. The adsorbed list has only modes with over 12% of their kinetic energy on the adsorbate. Modes against the surface are rough, and those under 100 cm⁻¹ aren't listed.", "free_per_cm": [2041, 2038, 1010], "adsorbed_per_cm": [2177, 1298, 1248, 559, 534, 496, 473, 452, 283, 202, 181, 157, 154, 141, 119], "change_of_zero_point_energy_on_adsorption_eV": 0.13}, "other_relaxed_structures": [{"binding": "Its Si is bonded to 2 Si and 1 Ti of the surface; 1 of its H is bonded to 1 Ti of the surface. Within the slab 2 Si–Si bonds opened and 3 Si–Si bonds formed.", "closest_bonds": ["adsorbate Si (which had bonds to 2 H) to surface Ti, 2.66 Å", "adsorbate H (which had bonds to 1 Si) to surface Ti, 1.94 Å"], "energy_from_the_same_zero_eV": -3.77}, {"binding": "Its Si is bonded to 2 Si and 2 Ti of the surface; 1 of its H is bonded to 1 Ti of the surface.", "closest_bonds": ["adsorbate Si (which had bonds to 2 H) to surface Ti, 2.64 Å", "adsorbate H (which had bonds to 1 Si) to surface Ti, 1.92 Å"], "energy_from_the_same_zero_eV": -3.72}, {"binding": "Its Si is bonded to 2 Si and 1 Ti of the surface; 1 of its H is bonded to 1 Ti of the surface. It has gone into one of the slab's bonds. Within the slab 1 Si–Si bond opened.", "energy_from_the_same_zero_eV": -3.66}], "structure": {"about": "In Å, from the slab's nearest atom, with z along the outward normal.", "cell_ang": [[12.547, 0.0, 0.0], [-1.763, 12.492, 0.0], [0.0, 0.0, 23.0]], "adsorbate": ["Si 0.55 2.07 1.55", "H 0.67 2.51 2.97", "H 0.02 0.54 1.85"], "nearest_atoms_of_the_slab": ["Ti 0.00 0.00 0.00", "Si 2.27 2.04 0.07", "Si -1.06 2.75 0.06", "Ti 1.11 4.71 -0.10", "Si -2.65 0.72 -0.06", "Si 0.92 -2.40 -0.08", "Si 3.02 -0.44 -0.06", "Si -1.61 -2.31 -0.10", "Si -0.35 1.37 -2.13", "Si 1.53 3.34 -2.14"]}}, "as_the_other_functionals_relaxed_it": {"rev-vdW-DF2": {"lattice_longer_by_percent": 0.6, "bond_from_its_Si_to_Ti_ang": 2.67}, "optB88-vdW": {"lattice_longer_by_percent": 1.0, "bond_from_its_Si_to_Ti_ang": 2.69}, "RPBE": {"lattice_longer_by_percent": 1.3, "bond_from_its_Si_to_Ti_ang": 2.67}}, "orbital_levels_from_the_vacuum_eV": {"about": "An empty level within 1.2 eV of the vacuum is left out.", "r²SCAN+rVV10": {"free_adsorbate": {"highest_filled": -6.02, "lowest_empty": -3.78}}}, "runs_below": "They are those on the slab with its adsorbate, and any that ran out of memory. The references' had like inputs, and are left out with their warnings. The first steps were stopped after six on purpose, which the DFT code can call a failure.", "run_times": ["relaxations with a learned potential, and not DFT (99 atoms): 18 s on one shared H100.", "search for poses with the learned potential PET-MAD-S 1.6.0 and D3 (99 atoms): 523 s on 16 vCPUs (Intel Xeon).", "r²SCAN+rVV10 first steps from several poses in the DFT code, 3 runs (99 atoms): 299 to 1,081 s each on 8 vCPUs (AMD EPYC).", "r²SCAN+rVV10 relaxation, 3 runs (99 atoms): 133 to 471 s each on 8 vCPUs (AMD EPYC, Intel Xeon).", "r²SCAN+rVV10 forces at displaced structures, for vibrations, in the DFT code (99 atoms): 2,062 s on 8 vCPUs (AMD EPYC).", "run in the DFT code that needed more memory, 2 runs: 457 to 526 s each on 8 vCPUs (AMD EPYC).", "r²SCAN+rVV10 single point (99 atoms): 372 s on 16 vCPUs (Intel Xeon).", "r²SCAN+rVV10 single point, 3 runs (99 atoms): 404 to 932 s each on 8 vCPUs (AMD EPYC, Intel Xeon).", "rev-vdW-DF2 relaxation (99 atoms): 118 s on 8 vCPUs (AMD EPYC).", "rev-vdW-DF2 single point (99 atoms): 294 s on 8 vCPUs (Intel Xeon).", "vdW-DF2 relaxation (99 atoms): 1,177 s on 8 vCPUs (Intel Xeon).", "vdW-DF2 single point (99 atoms): 196 s on 8 vCPUs (Intel Xeon).", "optB88-vdW relaxation (99 atoms): 493 s on 8 vCPUs (Intel Xeon).", "optB88-vdW single point (99 atoms): 92 s on 8 vCPUs (AMD EPYC).", "RPBE relaxation (99 atoms): 73 s on 8 vCPUs (AMD EPYC).", "RPBE single point (99 atoms): 110 s on 8 vCPUs (AMD EPYC)."]}